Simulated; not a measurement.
{"formula": "Co6OF11", "space_group": "Amm2", "property": "relaxed structure and formation energy", "method": {"name": "r²SCAN+U (U = 2.3 eV on Co)", "program": "dft", "known_error": "On oxides and halides with a U in our tests, it missed measured formation enthalpies by 0.03 eV per atom and volumes by 1% on average. Its competing phases and elements may have used any of our builds. Put on one zero, their energies agreed within 0.13 meV per atom in nine of ten, but about one magnetic run in fifty ended in another state."}, "notes": ["A learned potential took the relaxation's first steps, and DFT finished it. No distortion of lower symmetry was looked for, except any that an order of spins or orbitals brings, so the crystal may be unstable against one.", "The hull is built from a list of measured and predicted phases of these elements, in the same method. Most of those were relaxed by a learned potential and then loosely by DFT, which in a few left the potential's cell as it was.", "The energies of the metals with a U, and of O₂, F₂ and Cl₂, each have a shift that is fitted to measured formation enthalpies.", "In our tests on fluorides of Cr and Co, the method favoured the metal's higher valence by about 0.2 eV per metal atom, which bears on the energy above the hull.", "A label such as Co1 counts that element's sites, in the structure's order.", "The formation energy is relative to Co's fitted energy, O₂'s fitted energy and F₂'s fitted energy.", "In our tests on five chlorides and bromides, the gap in r²SCAN with a U was up to 1.5 eV too narrow. We have tested no fluoride, whose gap may be several eV too narrow.", "r²SCAN+U can choose the wrong magnetic order, or give one to a crystal that really has none."], "caution": "Some of these results are doubtful; see the notes after them.", "values": {"formation_energy_eV_per_atom": -2.228, "energy_above_hull_meV_per_atom": 23, "band_gap_eV": 1.56, "density_g_per_cm3": 4.66, "volume_Å3_per_atom": 11.47, "magnetic_order": "ferrimagnetic", "kind_of_order_is_decided_in_this_method": false, "net_moment_μB_per_formula_unit": 1.0, "dimensions_of_bonding": 3, "is_polar": true, "nearest_neighbours_Å": {"Co–O": 1.74, "Co–F": 1.99}, "neighbours": {"Co1": "1 O at 1.74 Å and 5 F (4 at 2.03 and 1 at 2.04 Å) [CoOF₅ octahedron, uneven bonds, angles 79 to 99°]", "Co2 and Co4": "6 F at 1.99 to 2.06 Å [CoF₆ octahedron, angles 77 to 104°]", "Co3": "1 O at 1.98 Å and 5 F at 2.03 to 2.11 Å [CoOF₅ octahedron, angles 76 to 102°]", "O": "3 Co (1 at 1.74 and 2 at 1.98 Å)", "F1": "3 Co (1 at 2.04 and 2 at 2.11 Å)", "F2, F3, F4 and F5": "3 Co at 1.99 to 2.07 Å"}, "shortest_distances_of_other_pairs_Å": {"Co–Co": 3.03}, "lowest_mixture_of_other_formulas": [{"formula": "CoF2", "space_group": "P4_2/mnm", "share_of_atoms": 0.917, "formation_energy_eV_per_atom": -2.363, "structure_is_from": "the Materials Project"}, {"formula": "Co3O4", "space_group": "Fd-3m", "share_of_atoms": 0.065, "formation_energy_eV_per_atom": -1.309, "structure_is_from": "the Materials Project"}, {"formula": "O2", "share_of_atoms": 0.018}], "energy_above_that_mixture_meV_per_atom": 23}, "structure": {"cell": {"a": 9.497, "b": 6.663, "c": 6.523}, "sites": [["Co", "2a", 0, 0, 0], ["Co", "2b", 0.5, 0, 0.4626], ["Co", "4c", 0.1595, 0, 0.4617], ["Co", "4c", 0.3322, 0, 0.9621], ["O", "2a", 0, 0, 0.2672], ["F", "2a", 0, 0, 0.6871], ["F", "4c", 0.3296, 0, 0.6565], ["F", "4c", 0.3316, 0, 0.2675], ["F", "4e", 0.5, 0.196, 0.9612], ["F", "8f", 0.1632, 0.1947, 0.967]], "relaxed_in": "r²SCAN+U (U = 2.3 eV on Co)", "before_relaxation": {"source": "a calculated one from the Materials Project", "space_group": "Amm2", "cell": {"a": 9.59, "b": 6.762, "c": 6.609}, "sites": [["Co", "2a", 0, 0, 0], ["Co", "2b", 0.5, 0, 0.4658], ["Co", "4c", 0.1599, 0, 0.463], ["Co", "4c", 0.3323, 0, 0.9651], ["O", "2a", 0, 0, 0.2683], ["F", "2a", 0, 0, 0.6856], ["F", "4c", 0.3301, 0, 0.6606], ["F", "4c", 0.3319, 0, 0.2699], ["F", "4e", 0.5, 0.1963, 0.965], ["F", "8f", 0.1638, 0.1946, 0.9693]]}}, "notes_on_the_results": {"notes": ["Through their 1 O and 5 F, Co1 and Co3 each share edges with 2 Co, and corners with 8 Co (Co–O/F–Co 128 to 134°). Through their 6 F, Co2 and Co4 each share edges with 2 Co, and corners with 8 Co (Co–F–Co 127 to 130°).", "Another structure of this formula, one from the Materials Project in space group C2, is level with the crystal, and has nearly the same volume.", "Occupations of the d shells' natural orbitals, out of 1 for each spin, with U = 2.3 eV on Co: Co1, majority 1.00 × 4, 0.99 and minority 1.00, 0.31, 0.27, 0.26, 0.11; Co2, majority 1.00 × 5 and minority 1.00 × 2, 0.09, 0.08, 0.03; Co3, majority 1.00, 0.99 × 3, 0.98 and minority 1.00 × 2, 0.12, 0.08, 0.03; Co4, majority 1.00 × 4, 0.99 and minority 1.00 × 2, 0.09, 0.08, 0.03.", "The electrons with a U may settle in several states, and this is the lowest that a search found in this cell.", "Whether the band gap is direct is left open, since the calculated cell is nearly 3 copies of a smaller one, whose bands it folds together."]}, "run_times": {"relaxation_and_ground_state": ["r²SCAN+U single point, 35 runs: from 12 s (18 atoms, 36 k-points, light settings) to 61 s (36 atoms, 16 k-points, spin-polarised, light settings) on 4 vCPUs (AMD EPYC), summing to 18 min.", "r²SCAN+U single point, 13 runs (spin-polarised): from 22 s (36 atoms, 18 k-points, light settings) to 64 s (36 atoms, 16 k-points, light settings) on 16 vCPUs (AMD EPYC), summing to 8.2 min.", "r²SCAN+U search for the lowest filling of the orbitals, 2 runs (18 atoms, 16 k-points, spin-polarised, light settings): 18 s to 5.1 min each on 4 vCPUs (AMD EPYC).", "r²SCAN+U relaxation, 5 runs (spin-polarised): from 22 s (18 atoms, 48 k-points, 6 steps) to 2.0 min (36 atoms, 24 k-points, 10 steps) on 16 vCPUs (AMD EPYC), summing to 5.2 min.", "r²SCAN+U single point with band energies, 2 runs (18 atoms, 196 k-points, spin-polarised): 23 s (bands at 28 k-points) and 69 s (bands at 81 k-points) on 16 vCPUs.", "Together these used 5.5 vCPU-hours."]}}